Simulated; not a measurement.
{"formula": "NaCuTe", "space_group": "P4/nmm", "property": "refractive index and optical absorption", "method": {"name": "r²SCAN by independent particles, moved to HSE06's gap, without excitons, local fields, phonons or spin–orbit coupling", "program": "dft", "known_error": "In our tests on 54 crystals with direct gaps over 1.2 eV, it missed the refractive index measured below the gap by 3% on average, while Abbe numbers were about a quarter too high, and absorption near the edge was often only half the measured."}, "notes": ["If p, d or f levels of Te form a band edge, spin–orbit coupling mixes them, which can shrink the spread between polarisations.", "The onsets share the error of HSE06's gap. In our tests on 80 compounds of Cu or Ag, HSE06 missed the measured gap by 0.35 eV on average, and was usually too narrow.", "The remaining notes are on the crystal's structure and ground state.", "A real form can lie above another if it is made at high pressure or temperature. DFT can also misrank two forms, as r²SCAN puts rutile above anatase, and hcp Co above bcc.", "r²SCAN puts Cu's and Ag's filled d levels too high, so such a compound's gap is typically 0.6 to 1.1 eV too narrow, and can close.", "With spin–orbit coupling a gap in r²SCAN is usually too narrow, so it needn't be nearer the real one than the gap without."], "caution": "Some of these results are doubtful; see the notes after them.", "structure": {"origin_choice": 2, "cell": {"a": 4.361, "c": 7.106}, "sites": [["Na", "2c", 0.25, 0.25, 0.3261], ["Cu", "2a", 0.75, 0.25, 0], ["Te", "2c", 0.25, 0.25, 0.7781]], "relaxed_in": "r²SCAN", "starting_structure": "a measured one from the Crystallography Open Database"}, "values": {"refractive_index_at_long_wavelengths": 2.71, "electronic_permittivity": 7.35, "refractive_index_at_589_nm": 3.09, "refractive_index_at_589_nm_by_polarisation": {"across c": 3.11, "along c": 3.04}, "birefringence_at_long_wavelengths": 0.09, "birefringence_at_589_nm": 0.065, "abbe_number": null, "onset_of_direct_absorption_at_1_per_μm_eV": 1.75, "onset_above_band_gap_eV": 0.07, "onset_of_direct_absorption_at_10_per_μm_eV": 2.58, "direct_absorption_at_589_nm_per_μm": 2.5, "efficiency_of_an_ideal_solar_cell_0.5_μm_thick_by_direct_absorption_percent": 25.5}, "ground_state": {"method": "r²SCAN", "program": "dft", "energy_above_hull_meV_per_atom": 34, "magnetic_order": "none"}, "notes_on_the_results": {"notes": ["Every transition is moved up by 0.45 eV, which makes the least direct gap 1.68 eV, as in HSE06. That is also its band gap.", "The transition across r²SCAN's least direct gap, at Γ, is allowed: its Kane energy 2|p|²/m is 4.09 eV, as a mean over polarisations (6.1 across c and 0.00 along c). That is summed over the 2 transitions within about 0.03 eV of the lowest.", "Some polarisation reaches 1 per μm at 1.72 eV, and at 2.14 eV all of them do, a spread of 0.42 eV. By axis, it is first reached at 1.72 eV across c and 2.14 eV along c.", "Up to 9 eV, the mean ε₂, smoothed, has peaks of 12 at 4.2 eV and 11 at 6.3 eV.", "Light of 589 nm lies above the direct gap, so the index there is the real part of a complex one, which we haven't tested and which can change fast with the wavelength. The mean index rises by 0.3395 from 656 to 486 nm, for an Abbe number of 6.2, which doesn't count, since the crystal absorbs at or near those wavelengths.", "Sunlight (AM1.5G) offers 23.0 mA/cm² above the band gap of 1.68 eV, of which a film 500 nm thick on a mirror, with no reflection at its front, absorbs 20.1. With only the radiative loss of a perfect absorber with that gap, a film's efficiency would be 25.5%.", "Spin–orbit coupling, which is left out, narrows the least direct gap by 0.22 eV, and may move the onsets by as much. The absorption at 589 nm could then be much stronger.", "The remaining notes are on the crystal's structure and ground state.", "Another structure of this formula, one built by analogy with a form of KCuTe, in space group P6_3/mmc, lies 16 meV per atom below the crystal."]}, "run_times": {"this_property": ["HSE06 single point with band energies (6 atoms, 108 k-points, bands at 3 k-points): 12 s on 16 vCPUs (Intel Xeon).", "r²SCAN single point with independent-particle optics, 2 runs (6 atoms, 128 k-points): 13 s (1 k-point for the optics, 10 empty bands) and 90 s (26 empty bands) on 4 vCPUs (AMD EPYC).", "Together these used 10 vCPU-minutes."]}}